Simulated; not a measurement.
{"material": "amorphous Ti₅₈Hf₄₂ oxide", "family": "amorphous high-κ oxides", "design": {"base": "Hf", "second": "Ti", "second_percent": 58, "third": null, "third_percent": 0, "fourth": null, "fourth_percent": 0, "nitrogen": 0}, "nominal_atomic_percent": {"Hf": 14.0, "O": 66.67, "Ti": 19.33}, "method": "The learned potential PET-MAD-S 1.6 cooled 6 melts of about 100 atoms (starting temperature 3400 to 4100 K) at 75 to 90 K/ps, with its pressure corrected to DFT's, to 45% of their starting temperature, and then to 300 K in a few ps. r²SCAN+rVV10 then relaxed each glass's atoms and volume at 0 K. Springs kept the hot anions from pairing. So fast a quench leaves more disorder than a real glass has, and the composition may really crystallise or unmix. VASP then calculated the cells in r²SCAN+rVV10 at one k-point, without spin. A cell counts as relaxed if no force is over 0.15 eV/Å. A learned potential proposes how the ions follow a strain or a field, and directions in which it slides are pinned. That can leave one cell's modulus a fifth too high. The moduli are Voigt's averages, an upper bound. Neighbours are counted within 1.32 times the cation's usual distance to its three nearest anions, and their means are over the cations. The mean bond length averages each kind of bond's median. The formation energy is from the elements' crystals and molecules, whose runs had their own cutoff and k-meshes, with no correction. The electrons' responses are plain r²SCAN's. The spectrum is of independent electrons on a finer mesh, with the empty bands raised by HSE06's shift. Tauc's line is fitted where α is 30,000 to 200,000 per cm, and no gap is given where it ends well below the cells' lowest transitions. The index is at 633 nm, from ε∞ in a finite field, with that spectrum's dispersion.", "check_against_measurements": {"summary": "Against measurements on dense films and bulk glasses of oxides and oxynitrides, this method's mean error, and its root-mean-square error in a change, were: density 1% low and 5% (45 cases); Young's modulus 18% low and 21% (29 cases); index 1% high and 3% (34 cases); dielectric constant κ 3% low and 37% (76 cases); Tauc gap 13% low and 23% (31 cases, and 1 with no value). Over amorphous materials of all sorts, they were 1% high and 2% for 50 bond lengths, and 1% high and 13% for 53 coordination numbers. No formation energy or thermal conductivity was compared.", "properties": {"density": {"bar": "met", "least_change_taken_as_resolved": "12%"}, "Young's modulus": {"bar": "missed, with an error in a change of 21% (23% among films), against a bar of 11% and 64% for predicting no change", "least_change_taken_as_resolved": "26%"}, "refractive index": {"bar": "missed, with an error in a change of 4.1% among films, against a bar of 3.5% and 19% for predicting no change", "least_change_taken_as_resolved": "7%"}, "dielectric constant κ": {"bar": "missed, with an error in a change of 37% (45% among films), against a bar of 15% and 90% for predicting no change", "least_change_taken_as_resolved": "57%"}, "Tauc gap": {"bar": "missed, with an error in a change of 23%, against a bar of 9% and 39% for predicting no change", "least_change_taken_as_resolved": "26%"}, "mean bond length": {"bar": "missed, with an error in a change of 2.7% among films, against a bar of 2% and 22% for predicting no change", "least_change_taken_as_resolved": "4%"}, "mean coordination number": {"bar": "missed, with an error in a change of 13% (15% among films), against a bar of 10% and 69% for predicting no change", "least_change_taken_as_resolved": "17%"}}}, "density_g_per_cm3": {"mean": 6.469, "standard_error": 0.083, "cells": 6}, "youngs_modulus_gpa": {"mean": 140.218, "standard_error": 6.575, "cells": 6}, "refractive_index": {"mean": 2.308, "standard_error": 0.02, "cells": 4}, "static_dielectric_constant": {"mean": 27.386, "standard_error": 0.882, "cells": 4}, "tauc_gap_ev": {"mean": 4.128, "standard_error": 0.052, "cells": 4}, "mean_coordination": {"mean": 6.1, "standard_error": 0.081, "cells": 6}, "mean_bond_length_angstrom": {"mean": 2.024, "standard_error": 0.007, "cells": 6}, "formation_energy_ev_per_atom": {"mean": -3.486, "standard_error": 0.003, "cells": 6}, "reuss_lower_bound_on_youngs_modulus_gpa": 127.846, "neighbours": {"Hf": {"O": {"number": 6.762, "median_distance_angstrom": 2.122}}, "O": {"Hf": {"number": 1.42, "median_distance_angstrom": 2.122}, "Ti": {"number": 1.63, "median_distance_angstrom": 1.938}}, "Ti": {"O": {"number": 5.621, "median_distance_angstrom": 1.938}}}, "spectrum": {"note": "Near and below the gap it includes the defect states that so fast a quench leaves.", "photon_energy_ev": [3.1, 3.6, 4.1, 4.6, 5.1, 5.6, 6.1, 6.6, 7.1], "epsilon_2": [0.0, 0.0, 0.032, 0.794, 2.818, 4.466, 5.172, 5.101, 5.161]}, "notes_on_the_results": {"remarks": ["HSE06's highest filled and lowest empty levels at Γ, which may be a defect's, lie 3.98, 4.22, 4.20, 4.19 eV apart in the cells. It puts the six levels on each side of the gap 1.21 eV further apart, on average, than r²SCAN does.", "Tauc's line is fitted to the cells' mean r²SCAN spectrum of independent electrons, raised by that much, where α is 30,000 to 200,000 cm⁻¹. α first reaches 10,000 cm⁻¹ at 4.25 eV and 100,000 cm⁻¹ at 4.75 eV.", "The cells' own indices are 2.341, 2.248, 2.324, 2.317, and those cells' mean density is 6.565 g/cm³."]}, "run_times": ["melt and quench on the learned potential PET-MAD-S 1.6 (with VASP's single points, to correct its pressure), 6 runs (99 to 102 atoms): 6,326 to 8,088 s each on 4 vCPUs (AMD EPYC).", "r²SCAN+rVV10 relaxation in VASP, 6 runs (99 to 102 atoms): 527 to 1,460 s each on 16 vCPUs (AMD EPYC, Intel Xeon).", "r²SCAN response to a field in VASP, 4 runs (99 to 102 atoms): 1,415 to 2,150 s each on 16 vCPUs (AMD EPYC).", "r²SCAN+rVV10 force constants in VASP, 4 runs (99 to 102 atoms): 629 to 1,115 s each on 16 vCPUs (AMD EPYC, Intel Xeon).", "r²SCAN+rVV10 elastic constants in VASP, 6 runs (99 to 102 atoms): 1,219 to 3,028 s each on 16 vCPUs (AMD EPYC, Intel Xeon).", "HSE06 levels in VASP, 4 runs (99 to 102 atoms): 237 to 341 s each on 16 vCPUs (AMD EPYC).", "r²SCAN optical spectrum in VASP, 4 runs (99 to 102 atoms): 569 to 958 s each on 16 vCPUs (AMD EPYC, Intel Xeon)."]}